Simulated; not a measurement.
{"fragment": "AlBr", "formula": "AlBr", "face": "Al₃Ta(110)", "about": "Part of a network of reactions for the thermal atomic layer deposition of Al3Ta on itself. The slab was cut from the crystal at rev-vdW-DF2's lattice (a = 3.846, c = 8.550 Å), and is 8.1 Å thick, with its lowest 57% of atoms held and Al outermost. In rev-vdW-DF2 it had the lowest surface energy of 23 endings of 9 low-index faces that aren't polar, each in its smallest cell, at chemical potentials midway between those of the film's equilibria with its two neighbouring solids. In rev-vdW-DF2's tests of this slab with Cl, CO and an adatom, a finer k-mesh than the energies' moved an energy of adsorption by up to 0.01 eV (0.7%), a wider cell (where the site was the same) by 0.01 eV (0.6%), and more held layers by 0.04 eV (2.3%), where the percentages are of those energies' mean size.", "method": "Plane-wave PAW DFT. rev-vdW-DF2 made the structures and vibrations, from starts that learned potentials proposed, and r²SCAN+rVV10, optB88-vdW and RPBE are single points on those structures. optB88-vdW is close kin to rev-vdW-DF2, so their agreement shows little, and RPBE has no dispersion, so it binds large fragments too weakly. A star marks what is adsorbed. Each fragment is alone in its cell on a clean face, where a film that grows is crowded and rough. Energies are electronic, with no zero-point energy unless they say so. The slab is Al66Ta18, with its lowest 48 atoms held, in a cell of 1.40 nm² by 25 Å, with a dipole correction. Its k-mesh is 2×2 shifted for structures and 3×3 for energies, which are extrapolated from a Gaussian smearing of 0.2 eV. Each energy had a search for lower electronic states. rev-vdW-DF2's also tested for a magnet, and the other methods have spin only where it found one. Free molecules and solids were relaxed in rev-vdW-DF2 too, in cells and meshes of their own, and each method has one cutoff for them and the slab. Atoms count as bonded within 1.22 times the sum of their covalent radii plus 0.1 Å, and hollows of different stacking aren't told apart. Wavenumbers are with the slab held still, so by the reduced mass the stretch of a bond to one of its atoms is too low, by up to about half where that atom is much the lighter.", "search": "The learned potential PET-MAD relaxed 40 starts, which were made by docking it at random sites. It then tried 16 changes to the lowest. Another learned potential relaxed 48 more starts. DFT relaxed 5 of the proposed structures.", "known_errors": ["Against 9 binding energies of H, O and small molecules on Ru, Rh and Ir, derived from measurements, the mean absolute error was 0.33 eV (29% of the mean size) in rev-vdW-DF2, 0.49 (43%) in r²SCAN+rVV10, 0.33 (29%) in optB88-vdW and 0.29 (25%) in RPBE. In rev-vdW-DF2, all of them were too strong. RPBE's error is mostly that of NH₃ and two alkanes, which it binds too weakly or not at all. In rev-vdW-DF2, 7 differences between them of over 0.2 eV (0.61 on average) were 25% off, and 100% had the right sign. So rev-vdW-DF2 missed our pass mark (0.2 eV and 25%, with differences under 50% off and 85% right in sign). Trends between faces are barely tested. No measured case had a halogen, a precursor or a large ligand, or was on Mo or a compound.", "In all 26 whole reactions that were checked against tabulated enthalpies (of metal halides, carbonyls and RuO₄), all four methods put the way from the gaseous precursor to the film too far uphill, by a mean 1.6 to 1.9 eV a molecule (47% to 57% of the mean size). Their spread doesn't show this error, and how it's shared among the steps is unknown.", "A random 75 early fragments were searched again, about three times as hard and from another seed. In rev-vdW-DF2 that found a state over 0.1 eV lower (3% of a mean formation energy) in 6 of them, by at most 0.8 eV. The larger ones among them had had about 50 to 65 starts on PET-MAD, where later ones have 112."], "adsorption_energy_eV": {"reaction": "AlBr(g) → AlBr*", "rev-vdW-DF2": -1.56, "r²SCAN+rVV10": -1.87, "optB88-vdW": -1.49, "RPBE": -1.14, "range": "0.73 eV, 48% of their mean size (0.38 eV without RPBE)", "signs": "agree"}, "formation_energy_eV": {"reaction": "Al(solid) + HBr(g) → AlBr* + 0.5 H2(g)", "rev-vdW-DF2": -1.18, "r²SCAN+rVV10": -1.13, "optB88-vdW": -1.3, "RPBE": -0.83, "range": "0.47 eV, 42% of their mean size (0.17 eV without RPBE)", "signs": "agree"}, "desorption": {"about": "Whole, by detailed balance with an ideal gas, assuming that every collision sticks with no barrier, on 15 sites a nm². It may react sooner. The adsorbate's atoms vibrate harmonically on a rigid slab, with imaginary modes and those under 50 cm⁻¹ raised to that, which understates the entropy of what is loosely bound.", "°C": [200, 300, 400], "rev-vdW-DF2_zero_point_change_on_adsorbing_eV": 0.04, "free_energy_of_adsorption_at_10_Pa_eV": {"rev-vdW-DF2": [-0.34, -0.09, 0.15], "r²SCAN+rVV10": [-0.65, -0.41, -0.17], "optB88-vdW": [-0.27, -0.03, 0.21], "RPBE": [0.08, 0.32, 0.56]}, "log10_rate_constant_per_s": {"rev-vdW-DF2": [0.3, 3.0, 4.9], "r²SCAN+rVV10": [-3.0, 0.3, 2.6], "optB88-vdW": [1.0, 3.6, 5.4], "RPBE": [4.7, 6.7, 8.0], "range": [7.7, 6.4, 5.4], "range_without_RPBE": [4.0, 3.3, 2.8]}}, "in_rev-vdW-DF2": {"bonded": "Al to 4 Al and 1 Ta", "bonds_to_the_slab_Å": {"Al1–Al(s)": [2.49, 2.86, 2.92, 2.92], "Al1–Ta(s)": [2.63]}, "own_bonds_Å": {"Al1–Br2": 2.37}, "bader_charge_e": "not given, as its basins were doubtful", "work_function_eV": {"clean": 4.01, "with_it": 4.24}, "d_band_centre_of_the_bonded_atoms_when_clean_eV": 0.47, "largest_move_of_a_slab_atom_Å": 0.83, "wavenumbers_cm-1": "25 37 114 157 257 387", "structure_Å": "Al1 0.00 0.00 1.13; Br2 0.47 -1.55 2.85; Ta(s) -0.83 -0.54 -1.31; Al(s) 1.91 -0.40 -1.05; Al(s) 0.57 -2.63 0.02; Al(s) -2.03 1.67 0.01; Al(s) 0.75 2.30 0.53"}, "doubts": ["Some of these results are doubtful; see the notes after them."], "notes_on_the_results": {"doubts": ["It moves an atom of the slab by 0.83 Å, so it doesn't simply lie on the face as that was cut.", "In DFT 1 of its 5 starts didn't stay whole, and the lowest of those became Al* + Br*, so this minimum may be a high and short-lived one, whose energy is no guide to how strongly the face binds it."]}, "run_times": ["a search for a fragment's poses with the learned potential PET-MAD (86 atoms): 157 s on 16 vCPUs (Intel Xeon).", "relaxations with a learned potential, and not DFT (86 atoms): 9 s on one shared H100.", "rev-vdW-DF2 relaxation of a slab, 6 runs (84 to 86 atoms): 35 to 582 s each on 16 vCPUs (AMD EPYC, Intel Xeon).", "rev-vdW-DF2 single point on a slab, with a search for lower electronic states, 3 runs (84 to 86 atoms): 18 to 240 s each on 16 vCPUs (AMD EPYC).", "r²SCAN+rVV10 single point on a slab, with a search for lower electronic states, 2 runs (84 to 86 atoms): 126 to 521 s each on 16 vCPUs (AMD EPYC, Intel Xeon).", "optB88-vdW single point on a slab, with a search for lower electronic states, 2 runs (84 to 86 atoms): 29 to 52 s each on 16 vCPUs (AMD EPYC).", "RPBE single point on a slab, with a search for lower electronic states, 2 runs (84 to 86 atoms): 28 to 34 s each on 16 vCPUs (AMD EPYC).", "rev-vdW-DF2 force constants of an adsorbate by finite differences in the DFT code (86 atoms): 134 s on 16 vCPUs (AMD EPYC)."]}